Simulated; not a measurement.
{"formula": "SrAl2Sb2O7", "space_group": "R32", "property": "large polarons", "method": {"name": "r²SCAN, by Fröhlich's model and Feynman's solution of it, from the band masses, the Born charges and the vibrations at Γ", "program": "dft", "known_error": "In our tests on six simple semiconductors and halides, the electrons' coupling lay within 20% of the value that follows from measurements in five (listed by Devreese, arXiv:cond-mat/0004497) and was half of it in CuCl (whose measured phonon we took from memory), and holes, edges of d or f bands and compounds of Pb, Bi or Po weren't tested."}, "notes": ["Spin–orbit coupling is left out. Where an edge is made of the levels of Sb, other than s levels, it can change that carrier's mass severalfold, and the other values change with the mass.", "Masses are in electron masses, at the polar phonons' energy from each band edge, and α is the Fröhlich coupling. The model leaves out short-range forces, which can trap a carrier whatever its α.", "Here k is in the reciprocal vectors of the cell that is given.", "The remaining notes are on the crystal's structure and ground state.", "The gap in r²SCAN is typically 20 to 30% too narrow, by our tests."], "structure": {"cell": {"a": 5.36, "c": 23.355}, "sites": [["Sr", "3a", 0, 0, 0], ["Al", "6c", 0, 0, 0.4263], ["Sb", "6c", 0, 0, 0.2214], ["O", "3b", 0, 0, 0.5], ["O", "18f", -0.0002, 0.613, 0.0672]], "relaxed_in": "r²SCAN", "starting_structure": "a calculated one, made by putting other elements into a structure from the Materials Project or the Crystallography Open Database and relaxing it with the learned potential PET-OMat"}, "values": {"electron_frohlich_coupling": 3.6, "electron_polaron_binding_meV": 180, "electron_polaron_mass_m_e": null, "hole_frohlich_coupling": 4.6, "hole_polaron_binding_meV": 236, "hole_polaron_mass_m_e": 7.9, "mean_longitudinal_polar_phonon_meV": 48}, "ground_state": {"method": "r²SCAN", "program": "dft", "energy_above_hull_meV_per_atom": 25, "magnetic_order": "none"}, "notes_on_the_results": {"notes": ["ε∞ is 3.30 and ε₀ is 7.86, and 1/ε∞ − 1/ε₀, as a mean over directions, is 0.174. The longitudinal polar modes that screen most lie between 18 and 101 meV. One mean stands for them only roughly.", "Electrons, at a point near k = (0.34, 0.34, 0): the conductivity mass is 0.87, and α uses ⟨√m⟩² = 1.3. Summed over the polar modes, α is 3.60, and with a mean phonon of 47 meV the length √(ħ/2mω) is 7.8 Å. The polaron is bound by 180 meV, and its mass is 3.5. With the band's anisotropy, the coupling adds to the polaron's mass, to first order, as α = 5.22 would in a round band. By direction and band, the masses run from about 0.57 to 140 or more, so one mass stands for them only roughly. The band is no ellipsoid, and by a rough estimate its warping could change the polaron's mass by over a fifth. So the polaron's mass counts as no value.", "Holes, at Γ: the conductivity mass is 2.1, and α uses ⟨√m⟩² = 2.1. Summed over the polar modes, α is 4.60, and with a mean phonon of 48 meV the length √(ħ/2mω) is 6.1 Å. The polaron is bound by 236 meV, and its mass is 7.9. With the band's anisotropy, the coupling adds to the polaron's mass, to first order, as α = 5.33 would in a round band. By direction and band, the masses run from about 0.96 to 3.4 or more, so one mass stands for them only roughly. The band is no ellipsoid, and by a rough estimate its warping could change the polaron's mass by a tenth to a fifth.", "Each band within 0.12 eV of an edge is calculated out to 0.4 Å⁻¹ from it, and interpolated smoothly between the calculated directions. The conductivity mass is from the carriers' mean squared speed in those bands, by Boltzmann's weights. Their kT is set to two fifths of the phonons' energy, so that a parabolic band's current would be carried at that energy.", "For the coupling and the range of masses, a band is taken as a parabola in each direction, which understates α and the polaron's mass where it flattens further out. Where it doesn't reach the phonons' energy, the parabola is fitted where it comes nearest to that, and is rough. In the coupling, a split-off band counts by its Boltzmann factor at 300 K, or is left out if it's over 0.04 eV away and flat in some direction. A polaron's mass is the conductivity mass times the factor that Feynman's whole solution gives for the ellipsoid that best fits its band."]}, "run_times": {"this_property": ["r²SCAN DFPT Γ-point phonons, permittivity and Born charges with their ground state (12 atoms, 49 k-points, further k-points of its own for the field's response): 29 s on 16 vCPUs (AMD EPYC).", "r²SCAN single point with band energies (12 atoms, 49 k-points, bands at 197 k-points): 7 s on 16 vCPUs (AMD EPYC).", "r²SCAN single point with band energies, 2 runs (12 atoms, 49 k-points): 8 s (bands at 1 k-point) and 23 s (bands at 56 k-points) on 4 vCPUs (Intel Xeon).", "r²SCAN single point with band energies (12 atoms, 49 k-points, bands at 197 k-points): 39 s on 4 vCPUs (Intel Xeon).", "Together these used 14 vCPU-minutes."]}}